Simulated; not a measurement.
{"formula": "InSn5Te6", "space_group": "C2/m", "property": "orbital make-up of the electronic states", "method": {"name": "r²SCAN+rVV10, with Löwdin's projections of the states", "program": "our DFT code", "known_error": "In our tests on 61 crystals, our DFT code and VASP agreed within 0.05 eV on a centre and 1 point on a share nine times in ten, but another choice of orbitals often changes a share by 10 to 60% of itself, and typically moves a centre by 0.1 eV, or by 0.3 for an early metal's d and 0.7 for a metal's p."}, "notes": ["Our DFT code projects the states on free atoms' orbitals, made orthogonal by Löwdin's method, and our own script averages over energy, so counts and shares are approximate.", "A shell's centre is the mean energy of the middle 80% of its filled states, over all its element's atoms, and its marks are the means around their 10% and 90% points. Its count includes its share of the bonds, so a formally empty shell has one too.", "Energies are from the Fermi level, and states are counted down to −17 eV. A shell may have gaps between its marks, so its centre is a mean and needn't be a level. Weight in a distant band can pull a mark far out, and the centre too.", "Densities of states are of both spins, and are converged to about 5%, except beside narrow peaks and in dips. Those at the Fermi level are averaged over about 0.1 eV, so beside a steep edge they take in its tail.", "The rest of the states lies in shells that aren't named, such as most elements' outer s, or in no orbital, as between the atoms.", "These states are calculated without spin–orbit coupling, which would split In 5p, Sn 5p and Te 5p."], "values": {"filled_shells": {"In 5s": {"electrons_per_atom": 1.6, "centre_eV": -4.37, "lower_mark_eV": -8.0, "upper_mark_eV": -0.3}, "In 5p": {"electrons_per_atom": 1.5, "centre_eV": null, "lower_mark_eV": null, "upper_mark_eV": -1.3}, "Sn 5s": {"electrons_per_atom": 1.9, "centre_eV": -6.35, "lower_mark_eV": -9.4, "upper_mark_eV": -1.1}, "Sn 5p": {"electrons_per_atom": 2.0, "centre_eV": null, "lower_mark_eV": null, "upper_mark_eV": -1.2}, "Te 5s": {"electrons_per_atom": 1.8, "centre_eV": -11.49, "lower_mark_eV": -12.4, "upper_mark_eV": -7.6}, "Te 5p": {"electrons_per_atom": 4.3, "centre_eV": -3.03, "lower_mark_eV": -6.5, "upper_mark_eV": -1.0}}, "states_at_the_fermi_level_per_eV_per_atom": 0.32, "mean_states_per_eV_per_atom_in_ranges_from_the_fermi_level": {"−1.5 to 0 eV": 0.41, "−0.3 to 0 eV": 0.3, "0 to 0.3 eV": 0.25, "0 to 1.5 eV": 0.33}, "shares_at_the_fermi_level_percent": {"Te 5p": 41, "Sn 5p": 24, "In 5s": 19, "Sn 5s": 10, "Te 5s": 3, "In 5p": 2, "the rest": 3}, "states_at_the_fermi_level_per_eV_per_atom_of_its_element": {"In 5s": 0.72, "In 5p": 0.07, "Sn 5s": 0.075, "Sn 5p": 0.18, "Te 5s": 0.019, "Te 5p": 0.26}}, "structure": {"cell": {"a": 7.705, "b": 13.36, "c": 7.73, "beta": 109.3}, "sites": [["In", "2a", 0, 0, 0], ["Sn", "2d", 0, 0.5, 0.5], ["Sn", "4g", 0, 0.3347, 0], ["Sn", "4h", 0, 0.1691, 0.5], ["Te", "4i", 0.2496, 0, 0.7502], ["Te", "8j", 0.2501, 0.3332, 0.7498]], "relaxed_in": "r²SCAN+rVV10", "starting_structure": "a calculated one from the Alexandria database"}, "ground_state": {"method": "r²SCAN+rVV10", "program": "our DFT code", "energy_above_hull_meV_per_atom": 16, "magnetic_order": "none"}, "notes_on_the_results": {"notes": ["Part of In 5p lies far down, among the s bands, which pull its lower mark down to −11.9 eV, and can pull its centre too, which comes out at −4.84 eV, so neither is given as a value.", "Part of Sn 5p lies far down, among the s bands, which pull its lower mark down to −10.7 eV, and can pull its centre too, which comes out at −3.89 eV, so neither is given as a value.", "Within 1.5 eV of the Fermi level the density of states, per eV and atom and averaged over about 0.1 eV, is highest (0.74) at +1.25 eV. Within 1.5 eV of the Fermi level it is lowest (0.005) at +0.60 eV."]}, "run_times": {"this_property": ["Our DFT code, r²SCAN+rVV10 single point with density of states (12 atoms, 180 k-points, 1,089-point k-mesh for the density of states): 77 s on 16 vCPUs (AMD EPYC)."]}}